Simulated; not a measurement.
{"formula": "ScPt7Ge2", "space_group": "I4/mmm", "property": "electric field gradients and quadrupole couplings", "method": {"name": "r²SCAN", "program": "dft", "known_error": "These runs use's own PAW data, which differ from the ground state's."}, "notes": ["The gradients are for atoms at rest. Vzz is the tensor's principal value of largest size. A coupling is the size of eQVzz/h, for the isotope's tabulated quadrupole moment Q (Stone, IAEA, INDC(NDS)-0833, 2021). A site's number counts its element's sites in the structure's order.", "Spin–orbit coupling is left out, which can move the gradients at and beside Pt. In our tests it moved some heavy elements' by next to nothing, and Bi's in Bi₂Se₃ by over half."], "caution": "Some of these results are doubtful; see the notes after them.", "values": {"sites": {"Sc": {"Vzz_1e21_V_per_m2": -0.51, "asymmetry": 0.0, "isotope": "45Sc", "quadrupole_coupling_size_MHz": 2.72, "highest_NQR_line_MHz": 0.582}, "Pt1": {"Vzz_1e21_V_per_m2": -12.8, "asymmetry": 0.0, "Vzz_axis": "along c"}, "Pt2": {"Vzz_1e21_V_per_m2": 7.84, "asymmetry": 0.0, "Vzz_axis": "along c"}, "Pt3": {"Vzz_1e21_V_per_m2": -7.49, "asymmetry": 0.86, "Vzz_axis": "at right angles to c"}, "Ge": {"Vzz_1e21_V_per_m2": 0.57, "asymmetry": 0.0, "isotope": "73Ge", "quadrupole_coupling_size_MHz": 2.71, "highest_NQR_line_MHz": 0.452}}}, "structure": {"cell": {"a": 4.015, "c": 20.166}, "sites": [["Sc", "2a", 0, 0, 0], ["Pt", "2b", 0, 0, 0.5], ["Pt", "4d", 0, 0.5, 0.25], ["Pt", "8g", 0, 0.5, 0.0992], ["Ge", "4e", 0, 0, 0.3265]], "relaxed_in": "r²SCAN", "starting_structure": "a calculated one from the Alexandria database"}, "ground_state": {"method": "r²SCAN", "program": "dft", "energy_above_hull_meV_per_atom": 14, "magnetic_order": "none"}, "notes_on_the_results": {"notes": ["By Löwdin's projections in the DFT code, Pt1's d orbitals hold 9.06 electrons, and dxy + dx²−y² − (dxz + dyz)/2 − dz² is +0.03, with z along the axis of Vzz; Pt2's d orbitals hold 9.03 electrons, and dxy + dx²−y² − (dxz + dyz)/2 − dz² is −0.01, with z along the axis of Vzz; Pt3's d orbitals hold 9.02 electrons, and dxy + dx²−y² − (dxz + dyz)/2 − dz² is +0.12, with z along the axis of Vzz. These counts move charge from anions to cations, so they compare only between sites with like neighbours, and to about 0.03 electron. A positive imbalance makes Vzz more positive, but uneven p orbitals, which aren't counted, often outweigh it.", "The gradient at Pt1, Pt2 and Pt3 is what is left of large parts that cancel.", "At Sc and Ge, a coarser mesh of k-points may change the gradient by up to a quarter, or by 0.04 × 10²¹ V/m² where it is small.", "We haven't compared a gradient at Pt1, Pt2 and Pt3 with measurement, so the known error doesn't cover it.", "Where the asymmetry is near 1, Vzz's sign and axis say little."]}, "run_times": {"this_property": ["r²SCAN single point with electric field gradients (10 atoms, 2,700 k-points): 90 s on 4 vCPUs (Intel Xeon).", "r²SCAN single point with electric field gradients on a coarser k-mesh as a check (10 atoms, 1,152 k-points): 44 s on 4 vCPUs (Intel Xeon).", "r²SCAN single point (10 atoms, 576 k-points): 26 s on 4 vCPUs (AMD EPYC).", "Together these used 11 vCPU-minutes."]}}